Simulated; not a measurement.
{"pair": "N–P", "atomic_numbers": [7, 15], "series": ["Short-range repulsion between N and another atom", "Short-range repulsion between P and another atom"], "about": "The energy of two neutral atoms as they're pushed together, over that of the separate atoms in the same method. It sets how an ion scatters and slows in plasma etching, sputtering and implantation. Each value is that of the lowest electronic state found with the nuclei at rest. A real collision can be too fast to stay in that state, and can eject electrons, and in a solid the neighbours change the last few eV.", "method": "All-electron calculations in PySCF, spin-unrestricted, with scalar relativity (spin-free X2C), Gaussian nuclei, density fitting and no spin–orbit coupling. The basis is Dyall's uncontracted all-electron triple-zeta one, to which we added even-tempered diffuse functions, and d and f functions in its gaps. It has no counterpoise correction. Of the functionals, r²SCAN is the main one, and only ωB97M-V has a term for dispersion.", "search": "At each distance r²SCAN searched the spins and the numbers of filled σ, π, δ and φ orbitals, in the like double-zeta basis, with real orbitals and the symmetry C2v. It moved one electron at a time, tried the neighbouring distances' configurations and orbitals, and tried opposite spins on the two atoms. The other methods ranked up to twelve of its configurations within 2 eV of its lowest, in that basis. Its own lowest few and each of theirs were then run in the triple-zeta basis, where each method gives its lowest. They all start from r²SCAN's orbitals, so they can miss a state that it puts higher or lacks, as where Hartree–Fock would part the two spins further, or slide into another of the same symmetry. No solution's stability was tested, so one may be a saddle point, and too high. For each free atom, up to eight within 2 eV were run in every method. A d-block atom was also run from every high-spin filling of its s and d orbitals, and of their hybrids. Under about 100 eV, Hartree–Fock then made a like search of its own for the pair, and gives the lower of its two results. MP2 and CCSD(T) weren't run on that search's states.", "correlated_methods": "CCSD(T) is unrestricted MP2 in the triple-zeta basis, plus the difference between CCSD(T) and MP2 in the double-zeta one, without its highest empty orbitals. For the pair it's the lowest over the configurations that are lowest in r²SCAN, ωB97M-V or MP2. A run with an amplitude over 0.6 has broken down, and isn't counted, for the pair or for an atom. CCSD(T) also needs the same Hartree–Fock determinant in both bases. So under 100 eV it isn't given where a jump in the difference between their MP2 correlation energies suggests otherwise, as at about 0.2% of points. MP2 and CCSD(T) correlate all 22 electrons.", "formulas": "ZBL, Kr–C and Molière aren't calculations of this pair. They're the general screened Coulomb formulas that simulators of sputtering and implantation use, with the last two on Firsov's screening length, as in SDTrimSP's manual (Mutzke et al., report IPP 2019-02).", "numerical_checks": "A sample of 89 pairs was searched again, about twice as widely. Atoms with open d shells are the hardest to search, and there is one such atom in 39 of those pairs, and two in 14. Of the sample's 1845 distances, the second search was over 0.05 eV lower at 5 (at worst by 0.08 eV, for Mg–La at 2.2 Å, or 4% of its energy of 2.11 eV), and the first at 4 (at worst by 0.12 eV, for Br–Zr at 2 Å, or 7.1% of its energy of -1.67 eV). At 24 test geometries of 12 pairs, a much finer grid, exact integrals on the same density, and dropping fewer nearly dependent functions each moved r²SCAN's repulsion by at most 0.004 eV, and at most 0.7%.", "lab_check": "This sort of pair hasn't been checked against measurements, which we have only for pairs of noble gases. Pairs of noble gases missed our check against 26 curves of 14 pairs, which were fitted to the scattering of fast beams between 1954 and 1974, and mostly come from one review (Leonas, Sov. Phys. Usp. 15, 266 (1973)). At the middles of those curves, from 0.4 to 78 eV, r²SCAN's closest approach is off by a mean 5.4% (the mark was 5%, the signed mean is +3.7% and the worst 13%), CCSD(T)'s by 5.4% and the ZBL formula's by 9.7%. In its changes between pairs, of a mean 0.61 Å, r²SCAN is off by 21% (the mark was a third), with the right sign in 219 of the 222 over 0.1 Å.", "free_atoms_in_r²SCAN": {"N": {"spin": 3, "highest_filled_level_eV": -8.89}, "P": {"spin": 3, "highest_filled_level_eV": -6.68}}, "energies_eV": [{"distance_Å": 0.1, "r²SCAN": 7976.7, "LDA": 7969.1, "PBE0": 7976.2, "ωB97M-V": 7978.4, "Hartree–Fock": 7983.9, "MP2": 7977.6, "CCSD(T)": 7978.4, "ZBL": 7654.7, "Kr–C": 8019.9, "Molière": 7651.5}, {"distance_Å": 0.125, "r²SCAN": 5606.8, "LDA": 5598.6, "PBE0": 5606.2, "ωB97M-V": 5607.9, "Hartree–Fock": 5614.1, "MP2": 5607.5, "CCSD(T)": 5608.2, "ZBL": 5350.0, "Kr–C": 5630.6, "Molière": 5382.9}, {"distance_Å": 0.15, "r²SCAN": 4150.8, "LDA": 4142.4, "PBE0": 4150.1, "ωB97M-V": 4151.7, "Hartree–Fock": 4158.9, "MP2": 4151.7, "CCSD(T)": 4152.7, "ZBL": 3923.8, "Kr–C": 4151.9, "Molière": 3975.0}, {"distance_Å": 0.2, "r²SCAN": 2514.5, "LDA": 2506.6, "PBE0": 2514.2, "ωB97M-V": 2515.5, "Hartree–Fock": 2523.6, "MP2": 2516.5, "CCSD(T)": 2517.3, "ZBL": 2316.3, "Kr–C": 2486.8, "Molière": 2388.3}, {"distance_Å": 0.25, "r²SCAN": 1630.5, "LDA": 1623.8, "PBE0": 1630.3, "ωB97M-V": 1631.4, "Hartree–Fock": 1638.5, "MP2": 1632.4, "CCSD(T)": 1633.1, "ZBL": 1481.8, "Kr–C": 1620.7, "Molière": 1566.8}, {"distance_Å": 0.3, "r²SCAN": 1092.6, "LDA": 1086.8, "PBE0": 1092.2, "ωB97M-V": 1093.2, "Hartree–Fock": 1098.8, "MP2": 1093.6, "CCSD(T)": 1094.2, "ZBL": 999.7, "Kr–C": 1115.9, "Molière": 1092.1}, {"distance_Å": 0.35, "r²SCAN": 752.0, "LDA": 747.0, "PBE0": 751.6, "ωB97M-V": 752.4, "Hartree–Fock": 757.1, "MP2": 752.6, "CCSD(T)": 753.1, "ZBL": 701.2, "Kr–C": 798.5, "Molière": 795.7}, {"distance_Å": 0.4, "r²SCAN": 531.8, "LDA": 527.3, "PBE0": 531.5, "ωB97M-V": 532.2, "Hartree–Fock": 536.3, "MP2": 532.3, "CCSD(T)": 532.7, "ZBL": 506.9, "Kr–C": 588.1, "Molière": 599.4}, {"distance_Å": 0.45, "r²SCAN": 386.6, "LDA": 382.4, "PBE0": 386.2, "ωB97M-V": 386.8, "Hartree–Fock": 390.6, "MP2": 387.0, "CCSD(T)": 387.4, "ZBL": 375.5, "Kr–C": 442.9, "Molière": 463.3}, {"distance_Å": 0.5, "r²SCAN": 288.6, "LDA": 284.7, "PBE0": 288.3, "ωB97M-V": 288.8, "Hartree–Fock": 292.4, "MP2": 289.0, "CCSD(T)": 289.4, "ZBL": 283.8, "Kr–C": 339.6, "Molière": 365.3}, {"distance_Å": 0.6, "r²SCAN": 172.9, "LDA": 169.6, "PBE0": 172.7, "ωB97M-V": 173.1, "Hartree–Fock": 176.5, "MP2": 173.4, "CCSD(T)": 173.7, "ZBL": 170.2, "Kr–C": 208.4, "Molière": 237.3}, {"distance_Å": 0.7, "r²SCAN": 110.6, "LDA": 108.0, "PBE0": 110.5, "ωB97M-V": 110.8, "Hartree–Fock": 114.2, "MP2": 111.2, "CCSD(T)": 111.5, "ZBL": 107.3, "Kr–C": 133.8, "Molière": 160.5}, {"distance_Å": 0.8, "r²SCAN": 67.98, "LDA": 65.17, "PBE0": 67.58, "ωB97M-V": 67.28, "Hartree–Fock": 71.36, "MP2": 67.53, "CCSD(T)": 67.92, "ZBL": 70.28, "Kr–C": 89.01, "Molière": 111.5}, {"distance_Å": 0.9, "r²SCAN": 36.41, "LDA": 33.98, "PBE0": 36.08, "ωB97M-V": 35.7, "Hartree–Fock": 39.88, "MP2": 35.99, "CCSD(T)": 36.36, "ZBL": 47.4, "Kr–C": 60.91, "Molière": 79.0}, {"distance_Å": 1.0, "r²SCAN": 16.81, "LDA": 14.66, "PBE0": 16.57, "ωB97M-V": 16.13, "Hartree–Fock": 20.21, "MP2": 16.47, "CCSD(T)": 16.83, "ZBL": 32.72, "Kr–C": 42.65, "Molière": 56.76}, {"distance_Å": 1.1, "r²SCAN": 5.318, "LDA": 3.361, "PBE0": 5.149, "ωB97M-V": 4.683, "Hartree–Fock": 8.766, "MP2": 5.027, "CCSD(T)": 5.379, "ZBL": 23.03, "Kr–C": 30.44, "Molière": 41.22}, {"distance_Å": 1.2, "r²SCAN": -1.078, "LDA": -2.925, "PBE0": -1.198, "ωB97M-V": -1.668, "Hartree–Fock": 2.496, "MP2": -1.362, "CCSD(T)": -1.009, "ZBL": 16.47, "Kr–C": 22.07, "Molière": 30.21}, {"distance_Å": 1.3, "r²SCAN": -4.354, "LDA": -6.143, "PBE0": -4.431, "ωB97M-V": -4.886, "Hartree–Fock": -0.585, "MP2": -4.671, "CCSD(T)": -4.298, "ZBL": 11.94, "Kr–C": 16.21, "Molière": 22.29}], "closest_approach": {"about": "The turning point of a head-on collision with that energy in the centre-of-mass frame, by interpolating each method's energies.", "values": [{"energy_eV": 1, "distance_Å": {"r²SCAN": 1.16, "LDA": 1.131, "PBE0": 1.158, "ωB97M-V": 1.15, "Hartree–Fock": 1.235, "MP2": 1.155, "CCSD(T)": 1.161, "ZBL": 2.22, "Kr–C": 2.33, "Molière": 2.412}, "formulas'_errors_in_%_of_r²SCAN's_distance": {"ZBL": 91.4, "Kr–C": 100.9, "Molière": 108.0}, "of_the_methods_but_Hartree–Fock": {"spread_in_%_of_r²SCAN's_distance": 2.6, "against_ZBL": "all stop the atoms closer together"}}, {"energy_eV": 3, "distance_Å": {"r²SCAN": 1.13, "LDA": 1.104, "PBE0": 1.127, "ωB97M-V": 1.121, "Hartree–Fock": 1.19, "MP2": 1.126, "CCSD(T)": 1.13, "ZBL": 1.778, "Kr–C": 1.902, "Molière": 2.004}, "formulas'_errors_in_%_of_r²SCAN's_distance": {"ZBL": 57.4, "Kr–C": 68.4, "Molière": 77.4}, "of_the_methods_but_Hartree–Fock": {"spread_in_%_of_r²SCAN's_distance": 2.3, "against_ZBL": "all stop the atoms closer together"}}, {"energy_eV": 10, "distance_Å": {"r²SCAN": 1.052, "LDA": 1.035, "PBE0": 1.05, "ωB97M-V": 1.046, "Hartree–Fock": 1.086, "MP2": 1.05, "CCSD(T)": 1.053, "ZBL": 1.357, "Kr–C": 1.464, "Molière": 1.573}, "formulas'_errors_in_%_of_r²SCAN's_distance": {"ZBL": 29.0, "Kr–C": 39.1, "Molière": 49.5}, "of_the_methods_but_Hartree–Fock": {"spread_in_%_of_r²SCAN's_distance": 1.7, "against_ZBL": "all stop the atoms closer together"}}, {"energy_eV": 30, "distance_Å": {"r²SCAN": 0.928, "LDA": 0.917, "PBE0": 0.926, "ωB97M-V": 0.924, "Hartree–Fock": 0.944, "MP2": 0.926, "CCSD(T)": 0.927, "ZBL": 1.024, "Kr–C": 1.104, "Molière": 1.202}, "formulas'_errors_in_%_of_r²SCAN's_distance": {"ZBL": 10.4, "Kr–C": 19.1, "Molière": 29.6}, "of_the_methods_but_Hartree–Fock": {"spread_in_%_of_r²SCAN's_distance": 1.1, "against_ZBL": "all stop the atoms closer together"}}, {"energy_eV": 100, "distance_Å": {"r²SCAN": 0.722, "LDA": 0.716, "PBE0": 0.721, "ωB97M-V": 0.722, "Hartree–Fock": 0.729, "MP2": 0.723, "CCSD(T)": 0.723, "ZBL": 0.716, "Kr–C": 0.771, "Molière": 0.831}, "formulas'_errors_in_%_of_r²SCAN's_distance": {"ZBL": -0.8, "Kr–C": 6.8, "Molière": 15.1}, "of_the_methods_but_Hartree–Fock": {"spread_in_%_of_r²SCAN's_distance": 1.0, "against_ZBL": "all stop the atoms farther apart"}}, {"energy_eV": 300, "distance_Å": {"r²SCAN": 0.4931, "LDA": 0.4908, "PBE0": 0.4929, "ωB97M-V": 0.4932, "Hartree–Fock": 0.4954, "MP2": 0.4933, "CCSD(T)": 0.4936, "ZBL": 0.4898, "Kr–C": 0.524, "Molière": 0.544}, "formulas'_errors_in_%_of_r²SCAN's_distance": {"ZBL": -0.7, "Kr–C": 6.3, "Molière": 10.4}, "of_the_methods_but_Hartree–Fock": {"spread_in_%_of_r²SCAN's_distance": 0.6, "against_ZBL": "all stop the atoms farther apart"}}, {"energy_eV": 1000, "distance_Å": {"r²SCAN": 0.3116, "LDA": 0.3108, "PBE0": 0.3115, "ωB97M-V": 0.3116, "Hartree–Fock": 0.3123, "MP2": 0.3117, "CCSD(T)": 0.3118, "ZBL": 0.3, "Kr–C": 0.3158, "Molière": 0.3133}, "formulas'_errors_in_%_of_r²SCAN's_distance": {"ZBL": -3.7, "Kr–C": 1.4, "Molière": 0.6}, "of_the_methods_but_Hartree–Fock": {"spread_in_%_of_r²SCAN's_distance": 0.3, "against_ZBL": "all stop the atoms farther apart"}}, {"energy_eV": 3000, "distance_Å": {"r²SCAN": 0.1813, "LDA": 0.181, "PBE0": 0.1813, "ωB97M-V": 0.1813, "Hartree–Fock": 0.1816, "MP2": 0.1813, "CCSD(T)": 0.1814, "ZBL": 0.1743, "Kr–C": 0.1805, "Molière": 0.1763}, "formulas'_errors_in_%_of_r²SCAN's_distance": {"ZBL": -3.9, "Kr–C": -0.4, "Molière": -2.7}, "of_the_methods_but_Hartree–Fock": {"spread_in_%_of_r²SCAN's_distance": 0.2, "against_ZBL": "all stop the atoms farther apart"}}]}, "momentum_transfer_cross_section": {"about": "The classical scattering integral of 1 − cos θ over the impact area, at that energy in the centre-of-mass frame, by our own quadrature. A calculated curve counts only where it's positive, so the pair's attraction is left out. The nuclear stopping is the energy that the moving atom loses to one at rest, integrated over the impact area, and so is that area times half its loss in a head-on collision. It's for the elements' mean masses, and leaves out electronic stopping.", "values": [{"energy_eV": 100, "area_Å²": {"r²SCAN": 2.01, "LDA": 1.98, "PBE0": 2.01, "ωB97M-V": 2.0, "Hartree–Fock": 2.05, "MP2": 2.01, "CCSD(T)": 2.01, "ZBL": 2.04, "Kr–C": 2.37, "Molière": 2.81}, "formulas'_errors_in_%_of_r²SCAN's_area": {"ZBL": 1.7, "Kr–C": 18.1, "Molière": 39.6}, "nuclear_stopping": {"N on P": {"energy_in_the_laboratory_eV": 145, "eV_Å²": {"r²SCAN": 125.0, "ZBL": 127.0}}, "P on N": {"energy_in_the_laboratory_eV": 321, "eV_Å²": {"r²SCAN": 277.0, "ZBL": 282.0}}}}, {"energy_eV": 300, "area_Å²": {"r²SCAN": 1.04, "LDA": 1.03, "PBE0": 1.04, "ωB97M-V": 1.04, "Hartree–Fock": 1.05, "MP2": 1.04, "CCSD(T)": 1.04, "ZBL": 1.0, "Kr–C": 1.16, "Molière": 1.3}, "formulas'_errors_in_%_of_r²SCAN's_area": {"ZBL": -3.7, "Kr–C": 11.1, "Molière": 25.0}, "nuclear_stopping": {"N on P": {"energy_in_the_laboratory_eV": 436, "eV_Å²": {"r²SCAN": 195.0, "ZBL": 187.0}}, "P on N": {"energy_in_the_laboratory_eV": 963, "eV_Å²": {"r²SCAN": 430.0, "ZBL": 415.0}}}}, {"energy_eV": 1000, "area_Å²": {"r²SCAN": 0.428, "LDA": 0.426, "PBE0": 0.428, "ωB97M-V": 0.428, "Hartree–Fock": 0.43, "MP2": 0.429, "CCSD(T)": 0.429, "ZBL": 0.405, "Kr–C": 0.457, "Molière": 0.469}, "formulas'_errors_in_%_of_r²SCAN's_area": {"ZBL": -5.5, "Kr–C": 6.7, "Molière": 9.6}, "nuclear_stopping": {"N on P": {"energy_in_the_laboratory_eV": 1452, "eV_Å²": {"r²SCAN": 267.0, "ZBL": 252.0}}, "P on N": {"energy_in_the_laboratory_eV": 3211, "eV_Å²": {"r²SCAN": 590.0, "ZBL": 557.0}}}}, {"energy_eV": 3000, "area_Å²": {"r²SCAN": 0.165, "LDA": 0.165, "PBE0": 0.165, "ωB97M-V": 0.165, "Hartree–Fock": 0.166, "MP2": 0.165, "CCSD(T)": 0.165, "ZBL": 0.151, "Kr–C": 0.165, "Molière": 0.161}, "formulas'_errors_in_%_of_r²SCAN's_area": {"ZBL": -8.3, "Kr–C": 0.2, "Molière": -2.6}, "nuclear_stopping": {"N on P": {"energy_in_the_laboratory_eV": 4357, "eV_Å²": {"r²SCAN": 309.0, "ZBL": 283.0}}, "P on N": {"energy_in_the_laboratory_eV": 9634, "eV_Å²": {"r²SCAN": 683.0, "ZBL": 626.0}}}}]}, "electronic_states": {"about": "In r²SCAN. The screening is the energy as a share of the bare nuclei's repulsion. The spin is the excess of electrons with one spin over those with the other, or 2S. Where S² is well over S(S + 1), the determinant mixes several spin states, and its spin needn't be the true ground state's. Other methods' spins are given where their lowest configuration's differs. A dipole is positive if the second atom's end is. The next configuration's energy is over the lowest's, and is given only where one that was run lies within 1 eV. It has to differ in its numbers of σ, π, δ or φ electrons, or of doubly filled orbitals.", "values": [{"distance_Å": 0.1, "screening": 0.528, "electrons": "12 σ, 10 π", "spin": 4, "S²": 6.0, "highest_filled_level_eV": -2.71, "dipole_D": 4.07, "spin_in_other_methods": {"LDA": 2}, "next_configuration_eV": 0.03, "starts_tried": 22}, {"distance_Å": 0.125, "screening": 0.464, "electrons": "12 σ, 10 π", "spin": 2, "S²": 2.0, "highest_filled_level_eV": -1.1, "dipole_D": -1.4, "next_configuration_eV": 0.28, "starts_tried": 17}, {"distance_Å": 0.15, "screening": 0.412, "electrons": "12 σ, 10 π", "spin": 2, "S²": 2.0, "highest_filled_level_eV": -1.37, "dipole_D": -2.42, "starts_tried": 13}, {"distance_Å": 0.2, "screening": 0.333, "electrons": "12 σ, 10 π", "spin": 2, "S²": 2.01, "highest_filled_level_eV": -3.04, "dipole_D": -2.81, "starts_tried": 11}, {"distance_Å": 0.25, "screening": 0.27, "electrons": "12 σ, 10 π", "spin": 2, "S²": 2.01, "highest_filled_level_eV": -4.42, "dipole_D": -2.96, "starts_tried": 9}, {"distance_Å": 0.3, "screening": 0.217, "electrons": "12 σ, 10 π", "spin": 2, "S²": 2.01, "highest_filled_level_eV": -4.74, "dipole_D": -3.24, "starts_tried": 8}, {"distance_Å": 0.35, "screening": 0.174, "electrons": "12 σ, 10 π", "spin": 2, "S²": 2.01, "highest_filled_level_eV": -4.62, "dipole_D": -3.47, "starts_tried": 10}, {"distance_Å": 0.4, "screening": 0.141, "electrons": "12 σ, 10 π", "spin": 2, "S²": 2.01, "highest_filled_level_eV": -4.43, "dipole_D": -3.54, "starts_tried": 10}, {"distance_Å": 0.45, "screening": 0.115, "electrons": "12 σ, 10 π", "spin": 2, "S²": 2.01, "highest_filled_level_eV": -4.26, "dipole_D": -3.51, "starts_tried": 10}, {"distance_Å": 0.5, "screening": 0.0954, "electrons": "12 σ, 10 π", "spin": 2, "S²": 2.01, "highest_filled_level_eV": -4.1, "dipole_D": -3.43, "starts_tried": 10}, {"distance_Å": 0.6, "screening": 0.0686, "electrons": "12 σ, 10 π", "spin": 2, "S²": 2.01, "highest_filled_level_eV": -3.84, "dipole_D": -3.23, "starts_tried": 11}, {"distance_Å": 0.7, "screening": 0.0512, "electrons": "12 σ, 10 π", "spin": 2, "S²": 2.01, "highest_filled_level_eV": -3.64, "dipole_D": -2.94, "next_configuration_eV": 0.84, "starts_tried": 11}, {"distance_Å": 0.8, "screening": 0.036, "electrons": "14 σ, 8 π", "spin": 0, "S²": 0.0, "highest_filled_level_eV": -3.26, "dipole_D": 2.5, "spin_in_other_methods": {"Hartree–Fock": 2}, "next_configuration_eV": 0.2, "starts_tried": 9}, {"distance_Å": 0.9, "screening": 0.0217, "electrons": "14 σ, 8 π", "spin": 0, "S²": 0.0, "highest_filled_level_eV": -4.93, "dipole_D": 2.98, "starts_tried": 8}, {"distance_Å": 1.0, "screening": 0.0111, "electrons": "14 σ, 8 π", "spin": 0, "S²": 0.0, "highest_filled_level_eV": -6.15, "dipole_D": 3.01, "starts_tried": 5}, {"distance_Å": 1.1, "screening": 0.00387, "electrons": "14 σ, 8 π", "spin": 0, "S²": 0.0, "highest_filled_level_eV": -6.9, "dipole_D": 2.99, "starts_tried": 5}, {"distance_Å": 1.2, "screening": -0.000856, "electrons": "14 σ, 8 π", "spin": 0, "S²": 0.0, "highest_filled_level_eV": -7.39, "dipole_D": 2.95, "starts_tried": 6}, {"distance_Å": 1.3, "screening": -0.00374, "electrons": "14 σ, 8 π", "spin": 0, "S²": 0.0, "highest_filled_level_eV": -7.72, "dipole_D": 2.89, "starts_tried": 6}]}, "convergence_with_the_basis": [{"distance_Å": 0.2, "r²SCAN_eV": {"double_zeta": 2526.2, "triple_zeta": 2514.5, "quadruple_zeta": 2514.0}, "triple_over_quadruple_in_%": 0.0}, {"distance_Å": 0.5, "r²SCAN_eV": {"double_zeta": 291.4, "triple_zeta": 288.6, "quadruple_zeta": 288.5}, "triple_over_quadruple_in_%": 0.1}, {"distance_Å": 0.9, "r²SCAN_eV": {"double_zeta": 36.92, "triple_zeta": 36.41, "quadruple_zeta": 36.36}, "triple_over_quadruple_in_%": 0.1}, {"distance_Å": 1.1, "r²SCAN_eV": {"double_zeta": 5.597, "triple_zeta": 5.318, "quadruple_zeta": 5.294}, "triple_over_quadruple_in_%": 0.5}], "against_VASP": {"about": "How close VASP's PAW files can come. These are other runs than those above: r²SCAN without spin and with Fermi smearing of 0.3 eV, for the pair and its atoms, so that both codes treat spin and occupations alike. The values are free energies. VASP had its PBE-made files, a cubic box of 11 Å and the stated cutoff. Its error is against PySCF with all electrons, and includes those of its frozen cores, its overlapping spheres, its cutoff and its box, and that of PySCF's basis. The box's reached 3.5% in tests with Cs, at 3 eV. VASP's error is given as a percentage only where the all-electron repulsion is over 3 eV. A null is a run that didn't converge or finish, as VASP's may not where its spheres overlap far.", "values": [{"distance_Å": 0.6, "all_electrons_eV": 169.2, "VASP_eV": {"N and P at 400 eV": 162.4, "N_h_GW and P_h at 900 eV": 155.1}, "error_in_%": {"N and P at 400 eV": -4.0, "N_h_GW and P_h at 900 eV": -8.3}}, {"distance_Å": 0.7, "all_electrons_eV": 106.8, "VASP_eV": {"N and P at 400 eV": 100.5, "N_h_GW and P_h at 900 eV": 102.0}, "error_in_%": {"N and P at 400 eV": -5.9, "N_h_GW and P_h at 900 eV": -4.5}}, {"distance_Å": 0.8, "all_electrons_eV": 63.45, "VASP_eV": {"N and P at 400 eV": 57.03, "N_h_GW and P_h at 900 eV": 60.41}, "error_in_%": {"N and P at 400 eV": -10.1, "N_h_GW and P_h at 900 eV": -4.8}}, {"distance_Å": 0.9, "all_electrons_eV": 32.11, "VASP_eV": {"N and P at 400 eV": 28.37, "N_h_GW and P_h at 900 eV": 30.84}, "error_in_%": {"N and P at 400 eV": -11.6, "N_h_GW and P_h at 900 eV": -3.9}}, {"distance_Å": 1.0, "all_electrons_eV": 12.51, "VASP_eV": {"N and P at 400 eV": 10.64, "N_h_GW and P_h at 900 eV": 12.06}, "error_in_%": {"N and P at 400 eV": -15.0, "N_h_GW and P_h at 900 eV": -3.6}}, {"distance_Å": 1.1, "all_electrons_eV": 1.024, "VASP_eV": {"N and P at 400 eV": 0.172, "N_h_GW and P_h at 900 eV": 0.866}}, {"distance_Å": 1.2, "all_electrons_eV": -5.372, "VASP_eV": {"N and P at 400 eV": -5.717, "N_h_GW and P_h at 900 eV": -5.426}}, {"distance_Å": 1.3, "all_electrons_eV": -8.649, "VASP_eV": {"N and P at 400 eV": -8.772, "N_h_GW and P_h at 900 eV": -8.665}}, {"distance_Å": 1.4, "all_electrons_eV": -10.04, "VASP_eV": {"N and P at 400 eV": -10.08, "N_h_GW and P_h at 900 eV": -10.04}}, {"distance_Å": 1.5, "all_electrons_eV": -10.32, "VASP_eV": {"N and P at 400 eV": -10.33, "N_h_GW and P_h at 900 eV": -10.32}}, {"distance_Å": 1.6, "all_electrons_eV": -9.95, "VASP_eV": {"N and P at 400 eV": -9.958, "N_h_GW and P_h at 900 eV": -9.95}}, {"distance_Å": 1.8, "all_electrons_eV": -8.359, "VASP_eV": {"N and P at 400 eV": -8.355, "N_h_GW and P_h at 900 eV": -8.357}}]}, "run_times": ["a free atom's levels in PySCF, in r²SCAN and then Hartree–Fock, to choose its frozen core, 2 runs (1 atoms): 2 to 3 s each on 16 vCPUs (AMD EPYC).", "all-electron runs of a free atom in PySCF: a search of its configurations in r²SCAN, and then LDA, PBE0, ωB97M-V, Hartree–Fock, MP2 and CCSD(T), 2 runs (1 atoms): 8 to 9 s each on 16 vCPUs (AMD EPYC).", "all-electron runs of the pair at each distance in PySCF: a search of its configurations in r²SCAN, and then LDA, PBE0, ωB97M-V, Hartree–Fock, MP2 and CCSD(T) (2 atoms): 571 s on 16 vCPUs (AMD EPYC).", "a search of the pair's configurations, in all-electron Hartree–Fock in PySCF (2 atoms): 19 s on 16 vCPUs (AMD EPYC).", "all-electron r²SCAN single points without spin in PySCF, of the pair and its atoms (2 atoms): 36 s on 16 vCPUs (Intel Xeon)."]}